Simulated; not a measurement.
{"formula": "SrCu2Sb2", "space_group": "I4/mmm", "property": "electric field gradients and quadrupole couplings", "method": {"name": "r²SCAN", "program": "dft", "known_error": "In our tests on 74 crystals, 83 quadrupole couplings of various elements lay typically 10% from the measured ones, and within 25% four times in five, though small ones can be far off."}, "notes": ["The gradients are for atoms at rest. Vzz is the tensor's principal value of largest size. A coupling is the size of eQVzz/h, for the isotope's tabulated quadrupole moment Q (Stone, IAEA, INDC(NDS)-0833, 2021).", "Spin–orbit coupling is left out, which can move the gradients at and beside Sb. In our tests it moved some heavy elements' by next to nothing, and Bi's in Bi₂Se₃ by over half."], "caution": "Some of these results are doubtful; see the notes after them.", "structure": {"cell": {"a": 4.485, "c": 11.451}, "sites": [["Sr", "2a", 0, 0, 0], ["Cu", "4d", 0, 0.5, 0.25], ["Sb", "4e", 0, 0, 0.3678]], "relaxed_in": "r²SCAN", "starting_structure": "a calculated one from the Open Quantum Materials Database"}, "values": {"sites": {"Sr": {"Vzz_1e21_V_per_m2": 0.31, "asymmetry": 0.0, "isotope": "87Sr", "quadrupole_coupling_size_MHz": 2.32, "highest_NQR_line_MHz": 0.387}, "Cu": {"Vzz_1e21_V_per_m2": -0.57, "asymmetry": 0.0, "Vzz_axis": "along c", "isotope": "63Cu", "quadrupole_coupling_size_MHz": 3.03, "highest_NQR_line_MHz": 1.52}, "Sb": {"Vzz_1e21_V_per_m2": 25.5, "asymmetry": 0.0, "isotope": "121Sb", "quadrupole_coupling_size_MHz": 335, "highest_NQR_line_MHz": 100}}}, "ground_state": {"method": "r²SCAN", "program": "dft", "energy_above_hull_meV_per_atom": 49, "magnetic_order": "none"}, "notes_on_the_results": {"notes": ["At Cu, a coarser mesh of k-points changes the gradient by 8%.", "By Löwdin's projections, Cu's d orbitals hold 9.79 electrons, and dxy + dx²−y² − (dxz + dyz)/2 − dz² is −0.01, with z along the axis of Vzz. These counts move charge from anions to cations, so they compare only between sites with like neighbours, and to about 0.03 electron. A positive imbalance makes Vzz more positive, but uneven p orbitals, which aren't counted, often outweigh it.", "At Sr and Sb, a coarser mesh of k-points may change the gradient by up to a quarter, or by 0.04 × 10²¹ V/m² where it is small.", "The remaining notes are on the crystal's structure and ground state.", "The crystal lies 49 meV per atom above another structure of this formula, one from the Materials Project in space group P4/nmm."]}, "run_times": {"this_property": ["r²SCAN single point with electric field gradients (5 atoms, 3,888 k-points): 12 s on 16 vCPUs (Intel Xeon).", "r²SCAN single point with electric field gradients (5 atoms, 1,600 k-points): 9 s on 4 vCPUs (AMD EPYC).", "r²SCAN single point (5 atoms, 864 k-points): 25 s on 4 vCPUs (Intel Xeon).", "Together these used 5.5 vCPU-minutes."]}}